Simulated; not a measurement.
{"formula": "GaAlP2", "space_group": "R3m", "property": "vacancy", "of": {"defect": "Ga vacancy", "charge": 0}, "method": {"name": "r²SCAN supercell, relaxed in a fixed cell", "program": "dft", "known_error": "In 25 pure metals the vacancy's energy was 0.3 eV from the measured one on average and up to 1.1 eV off, and five vacancies other than O's in compounds with a gap were 0.2 to 1.1 eV too low; no alloy or metallic compound was checked, and of magnetic compounds only two oxides, whose O vacancies were 0.3 and 0.9 eV too high."}, "notes": ["It is in a supercell of 64 atoms that repeats every 10.9 Å.", "In the compound the chemical potential of Ga is at most its element's, and wherever it is lower, the vacancy costs less by as much.", "Only the neutral defect was calculated, though in a crystal with a gap a charged one may cost less.", "The remaining notes are on the crystal's structure and ground state.", "The gap in r²SCAN is typically 20 to 30% too narrow, by our tests."], "structure": {"cell": {"a": 3.866, "c": 18.936}, "sites": [["Ga", "3a", 0, 0, 0], ["Al", "3a", 0, 0, 0.4997], ["P", "3a", 0, 0, 0.125], ["P", "3a", 0, 0, 0.6249]], "relaxed_in": "r²SCAN", "starting_structure": "a guess, made by putting other elements into another crystal's structure, and relaxing or resizing it with learned potentials"}, "values": {"formation_energy_with_its_atom_put_in_its_element_eV": 4.96, "the_same_with_no_atom_moved_eV": 4.97, "element_as": "α-Ga (space group Cmce)", "change_of_net_moment_muB": 3.0}, "ground_state": {"method": "r²SCAN", "program": "dft", "energy_above_hull_meV_per_atom": 3, "magnetic_order": "none"}, "notes_on_the_results": {"notes": ["Relaxing moves the nearest atoms: 4 P by 0.07 Å inwards.", "The crystal's gap in r²SCAN is 1.88 eV, and the vacancy leaves 3.0 empty states in it, about 0.4 eV above the valence band (from 0.1 to 0.6 eV in this cell).", "A learned potential (PET-OMat) gave DFT its first guess, and found no other low minimum by pushing the atoms around this vacancy. Two further starting structures for DFT had a new bond between two of the vacancy's anions. Those gave no clearly lower form."]}, "run_times": {"this_property": ["The learned potential PET-OMat, relaxations of a supercell with a vacancy (63 atoms, 1 defect position): 31 s on 16 vCPUs (AMD EPYC).", "r²SCAN relaxation in a fixed cell, 7 runs (4 k-points): from 13 s (63 atoms, 5 steps) to 43 s (63 atoms, spin-polarised, 4 steps) on 16 vCPUs (AMD EPYC), summing to 3.2 min.", "r²SCAN single point, 14 runs (63 atoms, spin-polarised): from 17 s to 48 s (both of those: 4 k-points) on 16 vCPUs (AMD EPYC), summing to 7.2 min.", "r²SCAN single point, 2 runs (4 atoms): 5 s (64 k-points) and 6 s (432 k-points) on 4 vCPUs (AMD EPYC).", "Together these used 2.9 vCPU-hours.", "Its runs, timed or not, include those on the perfect crystal, but not any shared ones behind its element's energy."]}}